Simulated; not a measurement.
{"material": "amorphous SiO₂/largely crystalline HfO₂ with an oxide layer of 75% In and 25% Ta", "family": "dipole layers between amorphous silica and largely crystalline hafnia", "design": {"dopant": "Ta", "codopant": "In", "share": 75}, "added_cations_1e14_per_cm2": {"In": 5.44, "Ta": 1.81}, "method": "Learned potentials made this structure. NEP89 quenched the two films, and PET-MAD relaxed them, and then, with every mass set to 25 u, melted the middle of the stack at 5000 K, held it at 3200 K for 4.5 ps, cooled it to 1400 K in 9 ps and then to 100 K, and relaxed it. r²SCAN at 500 eV (PAW, Γ point, dipole correction) then relaxed it for up to 12 steps, towards 0.12 eV/Å. Atoms tagged 0 stayed where the potentials put them, and those tagged 2 moved as one body. The undoped stacks' and crystalline oxides' values were calculated beforehand in the DFT code, with the same PAW files. A threshold shift is the vacuum step of a blank, which is the same stack with a layer of HfO₂, less this stack's.", "check_against_measurements": "This method missed its check: for six elements, differences between mean shifts were 0.32 V off, where 0.25 was allowed and predicting no change gives 0.44. That supports a large change's direction, and not its size. The other quantities are unchecked. No measured shift was compared for In.", "limits": "There is no silicon channel, gate metal or fixed charge, and the layer was put at the interface by hand. The potentials have no explicit long-range electrostatics. PET-MAD's energies favour large dipoles more than r²SCAN's do, so it probably exaggerates differences between layers. The slab's free faces can set its gap. The melt's height is fixed by an assumed volume for each oxide, which the added thickness mostly repeats.", "note": "This is one small glass. Its step scatters from glass to glass by 0.6 to 1.2 V, depending on the layer, so only the mean of many is a prediction. A state's shares are as the DFT code divides it among the atoms, and another division would give other shares.", "zero_of_the_shifts": "The blank only adds HfO₂ to HfO₂, which should shift nothing, yet its vacuum step lies 0.26 ± 0.05 V from that of the stack with no layer, for an unknown cause. So the zero of these shifts is unsure by about that much, and those from the blank were mostly more negative than the measured ones. This layer's mean shift is negative from the blank and positive from the stack with no layer, so the calculation doesn't show which way it moves a threshold.", "threshold_shift_of_all_cells_V": {"mean": -0.159, "standard_error": 0.066, "cells": 127, "mean_from_the_stack_with_no_layer": 0.106}, "r2SCAN": {"vacuum_step_hafnia_less_silica_eV": -0.827, "slab_gap_eV": 3.197, "highest_filled_state_shares": {"O": 0.95, "Si": 0.0, "Hf": 0.05, "In": 0.0, "Ta": 0.0}, "lowest_empty_state_shares": {"O": 0.54, "Si": 0.04, "Hf": 0.04, "In": 0.35, "Ta": 0.02}, "threshold_shift_V": -0.799, "largest_force_left_eV_per_angstrom": 0.118, "dopants": {"In": {"effective_coordination_number": 4.88, "oxygen_bond_angstrom": 2.142, "share_of_its_oxygens_on_Si": 0.41, "share_of_its_oxygens_on_Hf": 0.56}, "Ta": {"effective_coordination_number": 4.41, "oxygen_bond_angstrom": 1.905, "share_of_its_oxygens_on_Si": 0.2, "share_of_its_oxygens_on_Hf": 0.6}}, "Si_O_Si_bridges": 40, "oxygens_on_one_Si": 16, "O_O_bonds": 0}, "structure_from_the_learned_potentials": {"cell_angstrom": [10.5, 10.5, 29.0], "elements": "O Si O O O O O O O O O O O Si Si Si O O Si Si O O O O Si Si O Si Si O Si O Si O O O O Si O Si Si O O O Si O O O O O Si O O O O O O O Si O Si O Si O O Si Si Si Si O O O O Hf O O O Hf O O O Hf O O Hf O O Hf Hf O O Hf O O O O Hf O O O O Hf Hf O Hf O Hf Hf O Hf O O O Hf O O Hf O O Hf O O O Hf Hf O Hf O O O O Hf Hf O O Hf O O O O O Hf O O In O O O O In In O O O O O O In O O O Ta In O In Ta", "tags": "1001100011101111001100100000111001101100011111010110100111100001110011001211212221112211222111111221212222212112122211212211211122122112211122211111111111111111111111", "positions_angstrom": [[7.258, 9.237, 11.623], [8.002, 7.991, 5.939], [7.133, 3.147, 7.31], [7.925, 6.574, 9.373], [1.042, 6.597, 10.344], [8.863, 3.274, 5.402], [6.727, 7.056, 5.552], [1.797, 2.548, 8.389], [8.31, 3.867, 15.0], [3.84, 2.395, 12.705], [5.891, 5.276, 10.286], [3.029, 1.208, 6.475], [6.042, 3.384, 16.294], [5.691, 8.857, 11.871], [7.049, 2.84, 15.183], [9.441, 4.475, 16.007], [7.755, 9.486, 5.277], [6.931, 1.698, 5.053], [4.619, 8.983, 14.751], [4.931, 5.777, 11.496], [6.109, 5.636, 7.685], [7.339, 0.576, 7.413], [2.312, 1.765, 10.786], [2.779, 5.827, 8.29], [5.842, 5.8, 6.098], [6.678, 1.872, 8.18], [9.803, 2.257, 7.858], [6.895, 0.259, 5.854], [4.393, 8.811, 9.31], [8.289, 8.869, 15.028], [2.268, 2.228, 12.32], [10.271, 7.116, 8.07], [10.006, 3.238, 6.539], [9.968, 9.318, 12.378], [7.633, 1.359, 15.544], [5.298, 10.439, 5.857], [7.628, 2.082, 9.507], [4.66, 3.453, 13.586], [10.113, 4.796, 6.985], [2.876, 5.554, 6.691], [8.895, 7.682, 8.728], [5.198, 9.361, 13.3], [6.122, 2.8, 13.852], [4.866, 9.574, 10.655], [8.74, 8.589, 11.598], [10.31, 1.65, 10.185], [8.03, 8.326, 7.523], [3.429, 5.754, 10.88], [1.516, 6.285, 6.106], [5.421, 7.261, 11.875], [1.323, 1.438, 9.548], [4.183, 9.732, 8.022], [5.249, 9.987, 15.842], [0.881, 2.665, 5.89], [4.234, 6.1, 5.967], [9.334, 8.637, 9.999], [9.734, 6.038, 15.719], [2.963, 8.055, 9.601], [2.54, 6.469, 9.748], [3.01, 3.944, 6.497], [10.464, 6.344, 6.646], [6.355, 4.455, 5.282], [4.367, 0.51, 7.06], [2.769, 1.554, 16.373], [9.412, 4.063, 10.046], [6.358, 6.279, 9.114], [2.219, 2.569, 6.809], [7.271, 3.165, 5.697], [9.225, 2.583, 9.411], [5.486, 7.65, 9.06], [9.401, 7.14, 5.64], [5.075, 1.674, 7.963], [2.168, 6.699, 18.322], [9.156, 10.152, 23.519], [3.811, 4.853, 20.318], [1.536, 1.186, 13.306], [5.656, 8.689, 22.126], [9.255, 6.546, 19.739], [2.156, 0.912, 21.939], [2.157, 3.437, 22.128], [7.407, 0.946, 23.895], [3.586, 10.25, 16.98], [9.906, 7.244, 17.96], [8.641, 7.061, 12.127], [7.405, 7.57, 22.416], [3.904, 6.196, 23.887], [3.533, 4.728, 17.577], [4.278, 2.974, 17.008], [2.157, 10.154, 23.521], [3.907, 9.004, 23.947], [9.154, 0.906, 21.936], [5.634, 8.294, 19.438], [7.706, 2.017, 20.12], [8.633, 9.889, 17.879], [9.042, 4.237, 17.53], [4.383, 8.459, 17.794], [5.681, 1.439, 19.652], [3.906, 0.946, 23.891], [2.156, 8.687, 22.128], [0.543, 10.235, 19.752], [5.657, 6.163, 21.934], [2.227, 4.84, 19.249], [3.906, 2.321, 22.42], [9.156, 3.432, 22.131], [5.656, 4.906, 23.516], [7.403, 3.756, 23.946], [3.905, 7.573, 22.418], [9.219, 3.464, 19.36], [7.405, 9.004, 23.943], [3.976, 6.667, 16.974], [3.003, 10.339, 19.005], [0.408, 3.753, 23.946], [7.432, 7.516, 20.215], [5.657, 10.155, 23.519], [9.158, 8.683, 22.128], [0.404, 6.194, 23.896], [9.219, 0.413, 19.579], [2.151, 6.285, 15.83], [9.16, 6.156, 21.935], [2.013, 1.306, 19.878], [2.15, 6.161, 21.937], [3.907, 3.756, 23.945], [0.128, 4.905, 19.682], [1.308, 9.78, 13.807], [0.406, 7.567, 22.421], [10.376, 0.392, 15.602], [5.754, 5.018, 19.884], [3.923, 7.919, 20.354], [0.407, 9.003, 23.947], [7.406, 6.197, 23.887], [6.412, 10.094, 19.485], [2.156, 4.905, 23.519], [7.405, 2.319, 22.421], [0.339, 7.576, 20.376], [3.872, 1.984, 20.39], [0.407, 2.318, 22.42], [5.656, 3.438, 22.125], [1.69, 8.965, 17.239], [5.562, 6.364, 18.435], [0.136, 2.19, 20.357], [5.659, 0.912, 21.939], [9.156, 4.904, 23.52], [0.404, 0.944, 23.891], [3.713, 3.833, 14.894], [1.748, 4.756, 14.376], [0.33, 5.834, 13.268], [4.856, 1.186, 17.819], [9.638, 1.756, 18.117], [5.604, 3.357, 18.862], [9.393, 7.224, 14.03], [0.055, 5.018, 11.428], [1.554, 3.701, 12.472], [0.415, 8.295, 15.03], [4.929, 4.841, 12.785], [1.964, 2.88, 18.544], [0.394, 3.708, 15.7], [3.021, 9.482, 14.925], [0.78, 1.956, 16.752], [7.861, 4.867, 19.91], [1.428, 10.381, 9.168], [2.126, 8.955, 12.309], [8.637, 10.332, 16.055], [2.002, 8.542, 19.534], [4.683, 7.422, 15.243], [1.07, 8.962, 10.591], [0.8, 7.411, 16.697]]}, "structure_after_r2SCAN": {"cell_angstrom": [10.5, 10.5, 29.0], "elements": "O Si O O O O O O O O O O O Si Si Si O O Si Si O O O O Si Si O Si Si O Si O Si O O O O Si O Si Si O O O Si O O O O O Si O O O O O O O Si O Si O Si O O Si Si Si Si O O O O Hf O O O Hf O O O Hf O O Hf O O Hf Hf O O Hf O O O O Hf O O O O Hf Hf O Hf O Hf Hf O Hf O O O Hf O O Hf O O Hf O O O Hf Hf O Hf O O O O Hf Hf O O Hf O O O O O Hf O O In O O O O In In O O O O O O In O O O Ta In O In Ta", "tags": "1001100011101111001100100000111001101100011111010110100111100001110011001211212221112211222111111221212222212112122211212211211122122112211122211111111111111111111111", "positions_angstrom": [[7.236, 9.317, 11.561], [8.002, 7.991, 5.939], [7.133, 3.147, 7.31], [7.928, 6.574, 9.37], [1.039, 6.607, 10.328], [8.863, 3.274, 5.402], [6.727, 7.056, 5.552], [1.797, 2.548, 8.389], [8.264, 3.931, 14.898], [3.833, 2.454, 12.639], [5.891, 5.291, 10.286], [3.029, 1.208, 6.475], [6.02, 3.431, 16.246], [5.684, 8.908, 11.848], [7.024, 2.888, 15.128], [9.394, 4.518, 15.916], [7.755, 9.486, 5.277], [6.931, 1.698, 5.053], [4.612, 9.034, 14.727], [4.935, 5.818, 11.487], [6.109, 5.636, 7.685], [7.339, 0.576, 7.413], [2.307, 1.739, 10.764], [2.779, 5.827, 8.29], [5.842, 5.8, 6.098], [6.678, 1.872, 8.18], [9.803, 2.257, 7.858], [6.895, 0.259, 5.854], [4.391, 8.816, 9.307], [8.254, 8.914, 15.005], [2.262, 2.254, 12.284], [10.271, 7.116, 8.07], [10.006, 3.238, 6.539], [9.947, 9.398, 12.327], [7.622, 1.421, 15.493], [5.298, 10.439, 5.857], [7.625, 2.077, 9.505], [4.646, 3.495, 13.544], [10.113, 4.796, 6.985], [2.876, 5.554, 6.691], [8.895, 7.682, 8.728], [5.208, 9.408, 13.281], [6.095, 2.82, 13.802], [4.835, 9.606, 10.64], [8.716, 8.665, 11.568], [10.305, 1.649, 10.181], [8.03, 8.326, 7.523], [3.434, 5.792, 10.876], [1.516, 6.285, 6.106], [5.426, 7.308, 11.844], [1.312, 1.43, 9.532], [4.183, 9.732, 8.022], [5.233, 10.04, 15.818], [0.881, 2.665, 5.89], [4.234, 6.1, 5.967], [9.323, 8.662, 9.972], [9.692, 6.082, 15.656], [2.956, 8.069, 9.58], [2.537, 6.485, 9.74], [3.01, 3.944, 6.497], [10.464, 6.344, 6.646], [6.355, 4.455, 5.282], [4.367, 0.51, 7.06], [2.714, 1.629, 16.319], [9.417, 4.063, 10.016], [6.36, 6.288, 9.11], [2.219, 2.569, 6.809], [7.271, 3.165, 5.697], [9.219, 2.578, 9.405], [5.493, 7.662, 9.059], [9.401, 7.14, 5.64], [5.075, 1.674, 7.963], [2.094, 6.774, 18.256], [9.042, 10.269, 23.451], [3.707, 4.944, 20.26], [1.541, 1.222, 13.283], [5.542, 8.806, 22.057], [9.155, 6.626, 19.67], [2.042, 1.029, 21.871], [2.042, 3.554, 22.059], [7.292, 1.063, 23.826], [3.538, 10.328, 16.928], [9.84, 7.3, 17.88], [8.588, 7.147, 12.105], [7.291, 7.687, 22.347], [3.79, 6.313, 23.818], [3.464, 4.789, 17.521], [4.235, 3.052, 16.947], [2.042, 10.271, 23.452], [3.793, 9.121, 23.878], [9.04, 1.023, 21.868], [5.537, 8.387, 19.394], [7.613, 2.108, 20.044], [8.555, 9.937, 17.846], [8.974, 4.272, 17.431], [4.304, 8.539, 17.742], [5.581, 1.531, 19.604], [3.792, 1.063, 23.822], [2.042, 8.804, 22.06], [0.44, 10.332, 19.712], [5.542, 6.28, 21.866], [2.139, 4.918, 19.18], [3.792, 2.438, 22.351], [9.042, 3.549, 22.062], [5.542, 5.022, 23.447], [7.289, 3.873, 23.877], [3.79, 7.69, 22.349], [9.13, 3.538, 19.275], [7.291, 9.121, 23.874], [3.922, 6.734, 16.94], [2.897, 10.438, 18.93], [0.293, 3.87, 23.877], [7.331, 7.604, 20.152], [5.543, 10.272, 23.451], [9.043, 8.8, 22.059], [0.289, 6.311, 23.827], [9.114, 0.495, 19.532], [2.1, 6.316, 15.779], [9.045, 6.273, 21.866], [1.906, 1.396, 19.815], [2.036, 6.278, 21.868], [3.792, 3.872, 23.877], [0.029, 4.994, 19.595], [1.297, 9.817, 13.78], [0.291, 7.684, 22.352], [10.342, 0.413, 15.558], [5.663, 5.099, 19.846], [3.807, 8.039, 20.287], [0.292, 9.12, 23.878], [7.291, 6.314, 23.818], [6.316, 10.184, 19.446], [2.041, 5.022, 23.45], [7.291, 2.436, 22.352], [0.22, 7.678, 20.306], [3.761, 2.087, 20.319], [0.292, 2.435, 22.351], [5.542, 3.555, 22.056], [1.631, 9.031, 17.166], [5.472, 6.443, 18.4], [0.03, 2.291, 20.289], [5.544, 1.029, 21.87], [9.042, 5.021, 23.451], [0.29, 1.061, 23.822], [3.692, 3.865, 14.847], [1.72, 4.809, 14.314], [0.29, 5.876, 13.212], [4.796, 1.262, 17.763], [9.563, 1.804, 18.048], [5.513, 3.445, 18.815], [9.349, 7.275, 13.994], [0.046, 5.026, 11.394], [1.54, 3.727, 12.414], [0.396, 8.325, 14.954], [4.932, 4.902, 12.786], [1.852, 2.966, 18.478], [0.341, 3.749, 15.608], [3.013, 9.537, 14.878], [0.714, 2.011, 16.695], [7.771, 4.951, 19.819], [1.396, 10.38, 9.126], [2.093, 8.948, 12.291], [8.597, 10.382, 16.023], [1.885, 8.637, 19.466], [4.655, 7.472, 15.209], [1.051, 8.978, 10.57], [0.752, 7.46, 16.645]]}, "run_times": ["melt and quench of 2 cells with the learned potential PET-MAD, 64 runs (166 atoms): 2,047 to 6,101 s each on 4 vCPUs (AMD EPYC, Intel Xeon).", "r²SCAN relaxation, 128 runs (166 atoms): 127 to 1,337 s each on 16 vCPUs (AMD EPYC, Intel Xeon).", "HSE06 single point, 4 runs (166 atoms): 655 to 1,292 s each on 16 vCPUs (AMD EPYC, Intel Xeon)."]}